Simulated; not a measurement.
{"formula": "KGeON", "space_group": "Pca2_1", "property": "electronic permittivity and Born charges", "method": {"name": "HSE06 perturbation theory, with the ions held, on the structure from r²SCAN", "program": "dft", "known_error": "In our tests of HSE06 on 19 crystals without moments, the electronic permittivity was typically 2% from the measured one, and at worst 35% too low."}, "notes": ["Those differ slightly, which adds to the error of any difference between the runs, and can by itself fail a check.", "The indices and the reflectance, at normal incidence, hold well below the gap and above the vibrations, and the polarisability is by Clausius and Mossotti's relation. A single permittivity is a mean over directions, and the single index and the reflectance follow from the mean electronic permittivity. The principal indices are listed lowest first, and the birefringence is their spread.", "Tensors have x along a and y in the plane of a and b, and a Born tensor is that of the atom at its site's listed position, with a row for each direction of the field.", "The structure's stability wasn't tested in HSE06.", "The remaining notes are on the crystal's structure and ground state.", "The gap in r²SCAN is typically 20 to 30% too narrow, by our tests."], "caution": "Some of these results are doubtful; see the notes after them.", "structure": {"cell": {"a": 5.744, "b": 8.073, "c": 5.23}, "sites": [["K", "4a", 0.0461, 0.1372, 0], ["Ge", "4a", 0.091, 0.5949, 0.0302], ["O", "4a", 0.0295, 0.8044, 0.9964], ["N", "4a", 0.127, 0.5413, 0.3748]], "relaxed_in": "r²SCAN", "starting_structure": "a calculated one from the Materials Project"}, "values": {"electronic_permittivity": 3.23, "refractive_index": 1.8, "principal_refractive_indices": [1.729, 1.814, 1.846], "birefringence": 0.117, "reflectance_below_the_gap": 0.081, "electronic_polarisability_Å3_per_formula_unit": 6.17, "electronic_permittivity_tensor": [[3.29, 0, 0], [0, 2.99, 0], [0, 0, 3.41]], "born_charges_e": [{"site": "K", "mean": 1.2, "tensor": [[1.1, -0.05, 0.01], [-0.04, 1.36, -0.01], [0.01, -0.03, 1.14]]}, {"site": "Ge", "mean": 3.03, "tensor": [[3.27, 0.22, 0.07], [-0.04, 2.43, 0.04], [0.02, 0.19, 3.39]]}, {"site": "O", "mean": -1.85, "tensor": [[-1.59, 0.22, -0.02], [0.2, -2.31, 0.06], [-0.01, 0.05, -1.64]]}, {"site": "N", "mean": -2.38, "tensor": [[-2.78, -0.58, -0.08], [-0.35, -1.49, 0.27], [-0.18, 0.28, -2.89]]}]}, "ground_state": {"method": "r²SCAN", "program": "dft", "energy_above_hull_meV_per_atom": 0, "magnetic_order": "none"}, "notes_on_the_results": {"notes": ["The field's k-mesh was a little too coarse. So HSE06's response is corrected by two thirds of the change that r²SCAN shows from that mesh to a converged one, since HSE06's electronic permittivity changed by about that share in our tests. Uncorrected, the mean electronic permittivity is 3.20."]}, "run_times": {"this_property": ["HSE06 single point (16 atoms, 12 k-points): 8 s on 16 vCPUs (AMD EPYC).", "HSE06 DFPT permittivity and Born charges with their ground state (16 atoms, 12 k-points): 5.1 min on 16 vCPUs (AMD EPYC).", "r²SCAN DFPT permittivity and Born charges with their ground state (16 atoms, 12 k-points): 53 s on 4 vCPUs (AMD EPYC).", "r²SCAN DFPT permittivity and Born charges with their ground state (16 atoms, 36 k-points, further k-points of its own for the field's response): 47 s on 4 vCPUs (Intel Xeon 6975P-C).", "Together these used 90 vCPU-minutes."]}}